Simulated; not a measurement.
{"formula": "MnOF", "space_group": "Imma", "property": "lattice thermal conductivity", "of": {"temperature_K": 600}, "method": {"name": "the phonons' Boltzmann equation with three-phonon, four-phonon and isotope scattering but none by spins, and wave-like tunnelling between branches, on forces from r²SCAN+U", "program": "The DFT code, phono3py 4.13 and FourPhonon 1.3, with our own scripts for the force constants", "known_error": "In our test of r²SCAN near 300 K on 7 crystals with such strongly damped phonons, it was typically a factor of 1.4 from the measured value, and mostly too low. None of those was a metal or a magnet, or held hydrogen."}, "notes": ["The crystal is taken as perfectly ordered, and any mixing of its elements on one kind of site, as in a solid solution, would usually lower the conductivity, and greatly if their masses differ widely.", "The conductivity is a mean over directions, for the perfect lattice as it is at 0 K, whether or not that survives to this temperature.", "The force constants were fitted to the forces in 76 randomly displaced supercells, with Born charges found by perturbation theory with PBEsol+U, on the crystal as relaxed in that, with a U of 3.9 eV on Mn.", "The strongest bonds set the cubic forces' share, which says little of a loosely held atom.", "The carriers' medians are weighted by the heat that each mode carries, and that of the free path needn't be the product of the other two. These medians follow whichever modes still carry the heat, so more scattering can raise them.", "The carriers' speed along a direction is only its part that way, and the figures that name no direction are of the mean.", "Branches are counted from the lowest at each wavevector.", "The phonons' mesh has 1,950 wavevectors, and a listed mode's share of the heat is that of all its equivalent wavevectors together. The modes nearest Γ also stand for the longer waves that the mesh misses, so their shares, and those of the lowest frequencies, depend on the mesh. The four-phonon rates are sampled at random, so the lifetime and share of a mode that is scattered mostly that way can be far off.", "Tunnelling between branches is in the conductivity, and is left out of the shares of the heat and of the medians.", "The heat capacity and the diffusivity too are the vibrations' alone.", "Wavevectors q are in the reciprocal axes of the conventional cell.", "The remaining notes are on the crystal's structure and ground state.", "In our tests on oxides, the gap in r²SCAN with a U missed measured ones by 0.5 eV on average, and was about as often too wide as too narrow.", "r²SCAN+U can choose the wrong magnetic order, or give one to a crystal that really has none."], "caution": "Some of these results are doubtful; see the notes after them.", "structure": {"cell": {"a": 3.757, "b": 4.312, "c": 9.229}, "sites": [["Mn", "4e", 0, 0.25, 0.1342], ["O", "4e", 0, 0.25, 0.3366], ["F", "4e", 0, 0.25, 0.9241]], "relaxed_in": "r²SCAN+U (U = 1.7 eV on Mn)", "starting_structure": "a calculated one from the Materials Project"}, "values": {"conductivity_W_per_m_K": 4.8, "conductivity_by_axis_W_per_m_K": {"a": 8.5, "b": 2.3, "c": 3.6}, "isotopically_pure_conductivity_W_per_m_K": 4.8, "conductivity_in_100_nm_grains_W_per_m_K": 4.0, "conductivity_by_axis_within_one_100_nm_grain_W_per_m_K": {"a": 7.2, "b": 1.8, "c": 2.9}, "frequency_below_which_heat_is_carried_in_100_nm_grains_cm-1": {"50%": 106, "90%": 416}, "percent_of_heat_by_the_lowest_three_branches_in_100_nm_grains": 63, "lattice_thermal_diffusivity_mm2_per_s": 1.5, "isochoric_heat_capacity_MJ_per_m3_K": 3.1, "heat_carriers": {"median_free_path_nm": 10, "median_speed_km_per_s": 3.6, "median_lifetime_ps": 2.4, "percent_of_heat_capacity_that_carries_half_the_heat": 1.6}, "heat_carriers_along_the_best_direction": {"median_speed_km_per_s": 4.1, "median_lifetime_ps": 2.0, "percent_of_heat_capacity_that_carries_half_the_heat": 1.2}, "heat_carriers_along_the_worst_direction": {"median_speed_km_per_s": 2.0, "median_lifetime_ps": 3.3, "percent_of_heat_capacity_that_carries_half_the_heat": 0.55}, "frequency_below_which_heat_is_carried_cm-1": {"50%": 89, "90%": 343}, "percent_of_heat_by_frequency_cm-1": {"0 to 100": 57, "100 to 200": 21, "200 to 300": 9, "300 to 400": 6, "400 to 500": 2, "500 to 600": 1, "600 to 700": 4, "over 700": 2}, "percent_of_heat_by_branch": {"1": 18, "2": 31, "3": 20, "4": 3, "5": 2, "6": 3, "7 to 18": 22}, "modes_that_carry_the_most_heat": [{"branch": 3, "at": "q = (1/15, 1/13, 1/5)", "equivalent_wavevectors": 8, "frequency_cm-1": 67, "speed_km_per_s": 7.6, "lifetime_ps": 5.2, "percent_of_heat": 2.3}, {"branch": 2, "at": "q = (1/15, 0, 0)", "equivalent_wavevectors": 2, "frequency_cm-1": 20, "speed_km_per_s": 3.5, "lifetime_ps": 83, "percent_of_heat": 2.2}, {"branch": 3, "at": "q = (1/15, 0, 1/5)", "equivalent_wavevectors": 4, "frequency_cm-1": 64, "speed_km_per_s": 8.2, "lifetime_ps": 6.7, "percent_of_heat": 2.0}, {"branch": 2, "at": "q = (0, 0, 1/5)", "equivalent_wavevectors": 2, "frequency_cm-1": 23, "speed_km_per_s": 3.2, "lifetime_ps": 66, "percent_of_heat": 1.9}, {"branch": 1, "at": "q = (1/15, 1/13, 0)", "equivalent_wavevectors": 4, "frequency_cm-1": 25, "speed_km_per_s": 3.1, "lifetime_ps": 46, "percent_of_heat": 1.8}, {"branch": 3, "at": "q = (1/15, 1/13, 0)", "equivalent_wavevectors": 4, "frequency_cm-1": 58, "speed_km_per_s": 8.8, "lifetime_ps": 5.8, "percent_of_heat": 1.8}, {"branch": 3, "at": "q = (0, 0, 1/5)", "equivalent_wavevectors": 2, "frequency_cm-1": 40, "speed_km_per_s": 5.5, "lifetime_ps": 18, "percent_of_heat": 1.6}, {"branch": 2, "at": "q = (0, 1/13, 0)", "equivalent_wavevectors": 2, "frequency_cm-1": 15, "speed_km_per_s": 2.6, "lifetime_ps": 94, "percent_of_heat": 1.4}], "heat_capacity_weighted_anharmonic_linewidth_percent_of_frequency": 7.1, "that_linewidth_without_four_phonon_scattering_percent": 4.5, "cubic_forces_at_classical_thermal_displacements_percent_of_harmonic": 24, "four_phonon_percent_of_heat_carrying_phonons_scattering": 24, "tunnelling_percent_of_conductivity": 10}, "ground_state": {"method": "r²SCAN+U", "program": "dft", "energy_above_hull_meV_per_atom": 36, "magnetic_order": "antiferromagnetic"}, "notes_on_the_results": {"notes": ["The forces are those of the antiferromagnetic state that was calculated, at 0 K. Its spins or orbitals then have less symmetry than the crystal, so the fit averages the force constants over their domains, and misses the harmonic forces by 1.6%. Heat that the spins carry is left out, and so is their scattering of phonons. That scattering would lower the lattice's part, above all where the spins are disordered. In our test at 300 K, MnF₂, MnO and MnTe, and NiO and Fe₂O₃ with a U, came out at 0.7 to 1.4 times their measured conductivities, but Cr₂O₃ at 3.4 times.", "The conductivity would be 39% higher without four-phonon scattering, and 1% lower in the relaxation-time approximation.", "Our own correction for the longest sound waves, which phono3py's mesh samples poorly, gives 9% of the conductivity.", "The grains' walls are taken to scatter every phonon. The conductivity in grains includes 0.47 W/(m K) of tunnelling, which was calculated again with the walls' scattering added to the modes' widths. The values by axis within one grain include tunnelling.", "Tunnelling isn't calculated again for the mean values without four-phonon scattering and with one isotope of each element, but is held at 0.47 W/(m K).", "By the fitted force constants, the lowest optical mode at Γ is 146 cm⁻¹, moving the atoms mostly along b, with 94% of its kinetic energy on O; and the lowest mode of the waves that double the cell, at the zone-boundary point q = (0, 0, 1), is 69 cm⁻¹, moving the atoms mostly along b, with 65% of its kinetic energy on Mn, 23% on F and 13% on O. A mode can be low because its atoms are heavy, so these shares needn't show which atom is held most loosely.", "At 600 K its phonons are strongly damped. Heat then also shifts their frequencies, which is left out, and can change the value by a third or more.", "A separate calculation of its harmonic spectrum, by frozen waves, found no imaginary mode at its own wavevectors.", "The remaining notes are on the crystal's structure and ground state.", "The crystal's relaxation began in space group C2/m with 6 atoms in the primitive cell, and ended within 0.03 Å of the higher symmetry of space group Imma.", "Another structure of this formula, one from the Materials Project in space group Cmmm, lies 22 meV per atom below the crystal."]}, "run_times": {"this_property": ["Drawing of randomly displaced supercells: 2 s on 4 vCPUs (AMD EPYC).", "r²SCAN+U single point, 80 runs (spin-polarised): from 9 s (36 atoms, 12 k-points) to 92 s (60 atoms, 10 k-points) on 16 vCPUs, summing to 35 min.", "PBEsol+U single point, 5 runs (12 atoms, spin-polarised): from 11 s (30 k-points, light settings) to 35 s (240 k-points) on 4 vCPUs (Intel Xeon), summing to 87 s.", "PBEsol+U search for the lowest filling of the orbitals, 2 runs (12 atoms, 24 k-points, spin-polarised, light settings): 9 to 11 s each on 4 vCPUs (Intel Xeon).", "PBEsol+U relaxation (12 atoms, 72 k-points, spin-polarised, 6 steps): 6 s on 16 vCPUs (AMD EPYC).", "PBEsol+U single point with band energies, 2 runs (12 atoms, 240 k-points, spin-polarised): 9 s (bands at 134 k-points) and 9 s (bands at 35 k-points) on 16 vCPUs.", "PBEsol+U DFPT permittivity and Born charges with their ground state (12 atoms, 108 k-points, further k-points of its own for the field's response, spin-polarised): 67 s on 16 vCPUs (Intel Xeon).", "phono3py and FourPhonon, phonon Boltzmann transport with three-phonon scattering and randomly sampled four-phonon processes, after a fit of force constants to given forces (6 atoms, 1,950 three-phonon q-points): 3.8 min on 16 vCPUs (AMD EPYC).", "Together these used 11 vCPU-hours."]}}